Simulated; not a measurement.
{"series": "On FeCl₂(10-14), one Fe atom takes 2 of an anionic ligand in exchange for the surface's halide", "what_changes": "the ligand", "about": "These values are gathered from the members' own records, and the series may have further members that aren't given here. A pair of members is compared in the methods that have both. The methods disagree on it if two put it in opposite orders, each by more than any stated margin, and it's otherwise too close to tell if one is within that margin. Signs are counted likewise. A percentage is null where the mean size is within the margin. Agreement between methods doesn't show that they're right.", "quantities": [{"quantity": "the energy to take up the last ligand from its acid, in eV", "methods_and_checks": ["A model of a step in thermal atomic layer etching. Materials and reagents are varied systematically, so this pair needn't be a known or workable etch. Each value is the energy of its equation's right side less the left, so a large positive one is a very unfavourable step. What isn't in square brackets is a gas. Each gas is the one written molecule, though some would condense or form dimers, as those of Al and Ga do strongly. Plane-wave PAW DFT, with no zero-point terms. Learned potentials proposed the structures, r²SCAN+rVV10 converged them, and any other method is a single point on those. RPBE has no dispersion term, so can put a state that dispersion binds, as it does a large adsorbed molecule, far too high. This sort missed our check against the temperatures at which chlorosilanes and TiCl₄ begin to etch fluoride powders, which tests only an order. Over 17 cases, the energy of an atom's whole removal from one flat face in r²SCAN+rVV10 put 28 of 38 like pairs (74%) in the measured order, where the mark was 75% and chance gives 50%. Those cases rest on seven slabs, and no other ligand or sort of surface was tested. With two or more ligands on the atom, one search alone can miss a far lower form. "], "members": [{"member": "CH₃", "note": "[Fe with 1 CH₃] + CH₄ → [Fe with 2 CH₃] + HCl. In r²SCAN+rVV10 another spin of the surface lies within 0.3 eV, which the other methods didn't calculate and may prefer. HSE06-D3(BJ), RPBE and rev-vdW-DF2 are less sure here. Its own record lists a doubt.", "r²SCAN+rVV10": 2.28, "HSE06-D3(BJ)": 4.11, "rev-vdW-DF2": 1.02, "RPBE": 1.1}, {"member": "I", "note": "[Fe with 1 I] + HI → [Fe with 2 I] + HCl. HSE06-D3(BJ), RPBE and rev-vdW-DF2 are less sure here. Its own record lists a doubt.", "r²SCAN+rVV10": -0.05, "HSE06-D3(BJ)": -0.18, "rev-vdW-DF2": -0.2, "RPBE": -0.07}, {"member": "acac", "note": "[Fe with 1 acac] + Hacac → [Fe with 2 acac] + HCl. acac is acetylacetonate. HSE06-D3(BJ), RPBE and rev-vdW-DF2 are less sure here. Its own record lists a doubt.", "r²SCAN+rVV10": 0.06, "HSE06-D3(BJ)": 0.15, "rev-vdW-DF2": 0.07, "RPBE": 1.06}, {"member": "hfac", "note": "[Fe with 1 hfac] + Hhfac → [Fe with 2 hfac] + HCl. With 2 hfac, a form with a ligand on a neighbouring atom may lie lower. hfac is hexafluoroacetylacetonate. HSE06-D3(BJ), RPBE and rev-vdW-DF2 are less sure here. Its own record lists a doubt.", "r²SCAN+rVV10": 0.04, "HSE06-D3(BJ)": 0.32, "rev-vdW-DF2": 0.13, "RPBE": 1.23}], "agreement": {"margin": 0.03, "all methods but RPBE": {"on_each_member's_sign": {"agree": 4, "disagree": 0}, "on_each_pair's_order": {"agree": 5, "disagree": 0, "too_close_to_tell": 1}}, "all methods": {"on_each_member's_sign": {"agree": 4, "disagree": 0}, "on_each_pair's_order": {"agree": 4, "disagree": 1, "too_close_to_tell": 1}}, "HSE06-D3(BJ) against r²SCAN+rVV10": {"on_each_member's_sign": {"agree": 4, "disagree": 0}, "on_each_pair's_order": {"agree": 5, "disagree": 0, "too_close_to_tell": 1}, "mean_difference": 0.518, "mean_absolute_difference_as_percent_of_the_mean_size": 95.9, "mean_absolute_difference_in_changes_between_members_as_percent_of_their_mean_size": 86.6}, "rev-vdW-DF2 against r²SCAN+rVV10": {"on_each_member's_sign": {"agree": 4, "disagree": 0}, "on_each_pair's_order": {"agree": 5, "disagree": 0, "too_close_to_tell": 1}, "mean_difference": -0.327, "mean_absolute_difference_as_percent_of_the_mean_size": 62.1, "mean_absolute_difference_in_changes_between_members_as_percent_of_their_mean_size": 60.1}, "RPBE against r²SCAN+rVV10": {"on_each_member's_sign": {"agree": 4, "disagree": 0}, "on_each_pair's_order": {"agree": 4, "disagree": 1, "too_close_to_tell": 1}, "mean_difference": 0.248, "mean_absolute_difference_as_percent_of_the_mean_size": 139.5, "mean_absolute_difference_in_changes_between_members_as_percent_of_their_mean_size": 116.0}}}, {"quantity": "the energy for the atom to leave with its ligands, in eV", "methods_and_checks": ["A model of a step in thermal atomic layer etching. Materials and reagents are varied systematically, so this pair needn't be a known or workable etch. Each value is the energy of its equation's right side less the left, so a large positive one is a very unfavourable step. What isn't in square brackets is a gas. Each gas is the one written molecule, though some would condense or form dimers, as those of Al and Ga do strongly. Plane-wave PAW DFT, with no zero-point terms. Learned potentials proposed the structures, r²SCAN+rVV10 converged them, and any other method is a single point on those. RPBE has no dispersion term, so can put a state that dispersion binds, as it does a large adsorbed molecule, far too high. This sort missed our check against the temperatures at which chlorosilanes and TiCl₄ begin to etch fluoride powders, which tests only an order. Over 17 cases, the energy of an atom's whole removal from one flat face in r²SCAN+rVV10 put 28 of 38 like pairs (74%) in the measured order, where the mark was 75% and chance gives 50%. Those cases rest on seven slabs, and no other ligand or sort of surface was tested. With two or more ligands on the atom, one search alone can miss a far lower form. "], "members": [{"member": "CH₃", "note": "[Fe with 2 CH₃] → [vacancy] + Fe(CH₃)₂. In r²SCAN+rVV10 another spin of the surface lies within 0.3 eV, which the other methods didn't calculate and may prefer. HSE06-D3(BJ), RPBE and rev-vdW-DF2 are less sure here. Its own record lists a doubt.", "r²SCAN+rVV10": 1.94, "HSE06-D3(BJ)": 1.19, "rev-vdW-DF2": 2.2, "RPBE": 0.84}, {"member": "I", "note": "[Fe with 2 I] → [vacancy] + FeI₂. HSE06-D3(BJ), RPBE and rev-vdW-DF2 are less sure here. Its own record lists a doubt.", "r²SCAN+rVV10": 2.33, "HSE06-D3(BJ)": 3.61, "rev-vdW-DF2": 1.67, "RPBE": 0.03}, {"member": "acac", "note": "[Fe with 2 acac] → [vacancy] + Fe(acac)₂. HSE06-D3(BJ), RPBE and rev-vdW-DF2 are less sure here. Its own record lists a doubt.", "r²SCAN+rVV10": 1.71, "HSE06-D3(BJ)": 2.94, "rev-vdW-DF2": 0.76, "RPBE": -1.7}, {"member": "hfac", "note": "[Fe with 2 hfac] → [vacancy] + Fe(hfac)₂. With 2 hfac, a form with a ligand on a neighbouring atom may lie lower. HSE06-D3(BJ), RPBE and rev-vdW-DF2 are less sure here. Its own record lists a doubt.", "r²SCAN+rVV10": 1.21, "HSE06-D3(BJ)": 2.17, "rev-vdW-DF2": 0.19, "RPBE": -2.3}], "agreement": {"margin": 0.03, "all methods but RPBE": {"on_each_member's_sign": {"agree": 4, "disagree": 0}, "on_each_pair's_order": {"agree": 3, "disagree": 3}}, "all methods": {"on_each_member's_sign": {"agree": 1, "disagree": 2, "too_close_to_tell": 1}, "on_each_pair's_order": {"agree": 3, "disagree": 3}}, "HSE06-D3(BJ) against r²SCAN+rVV10": {"on_each_member's_sign": {"agree": 4, "disagree": 0}, "on_each_pair's_order": {"agree": 4, "disagree": 2}, "mean_difference": 0.68, "mean_absolute_difference_as_percent_of_the_mean_size": 58.7, "mean_absolute_difference_in_changes_between_members_as_percent_of_their_mean_size": 177.2}, "rev-vdW-DF2 against r²SCAN+rVV10": {"on_each_member's_sign": {"agree": 4, "disagree": 0}, "on_each_pair's_order": {"agree": 5, "disagree": 1}, "mean_difference": -0.593, "mean_absolute_difference_as_percent_of_the_mean_size": 40.2, "mean_absolute_difference_in_changes_between_members_as_percent_of_their_mean_size": 115.0}, "RPBE against r²SCAN+rVV10": {"on_each_member's_sign": {"agree": 1, "disagree": 2, "too_close_to_tell": 1}, "on_each_pair's_order": {"agree": 5, "disagree": 1}, "mean_difference": -2.58, "mean_absolute_difference_as_percent_of_the_mean_size": 143.5, "mean_absolute_difference_in_changes_between_members_as_percent_of_their_mean_size": 232.3}}}, {"quantity": "the energy of the whole removal from this site, in eV", "methods_and_checks": ["A model of a step in thermal atomic layer etching. Materials and reagents are varied systematically, so this pair needn't be a known or workable etch. Each value is the energy of its equation's right side less the left, so a large positive one is a very unfavourable step. What isn't in square brackets is a gas. Each gas is the one written molecule, though some would condense or form dimers, as those of Al and Ga do strongly. Plane-wave PAW DFT, with no zero-point terms. Learned potentials proposed the structures, r²SCAN+rVV10 converged them, and any other method is a single point on those. RPBE has no dispersion term, so can put a state that dispersion binds, as it does a large adsorbed molecule, far too high. This sort missed our check against the temperatures at which chlorosilanes and TiCl₄ begin to etch fluoride powders, which tests only an order. Over 17 cases, the energy of an atom's whole removal from one flat face in r²SCAN+rVV10 put 28 of 38 like pairs (74%) in the measured order, where the mark was 75% and chance gives 50%. Those cases rest on seven slabs, and no other ligand or sort of surface was tested. With two or more ligands on the atom, one search alone can miss a far lower form. "], "members": [{"member": "CH₃", "note": "[surface] + 2 CH₄ → [vacancy] + Fe(CH₃)₂ + 2 HCl. HSE06-D3(BJ), RPBE and rev-vdW-DF2 are less sure here. Its own record lists a doubt.", "r²SCAN+rVV10": 6.68, "HSE06-D3(BJ)": 7.74, "rev-vdW-DF2": 5.59, "RPBE": 4.26}, {"member": "I", "note": "[surface] + 2 HI → [vacancy] + FeI₂ + 2 HCl. HSE06-D3(BJ), RPBE and rev-vdW-DF2 are less sure here. Its own record lists a doubt.", "r²SCAN+rVV10": 2.21, "HSE06-D3(BJ)": 3.26, "rev-vdW-DF2": 1.33, "RPBE": -0.03}, {"member": "acac", "note": "[surface] + 2 Hacac → [vacancy] + Fe(acac)₂ + 2 HCl. HSE06-D3(BJ), RPBE and rev-vdW-DF2 are less sure here. Its own record lists a doubt.", "r²SCAN+rVV10": 1.83, "HSE06-D3(BJ)": 3.24, "rev-vdW-DF2": 1.06, "RPBE": 0.09}, {"member": "hfac", "note": "[surface] + 2 Hhfac → [vacancy] + Fe(hfac)₂ + 2 HCl. HSE06-D3(BJ), RPBE and rev-vdW-DF2 are less sure here. Its own record lists a doubt.", "r²SCAN+rVV10": 1.46, "HSE06-D3(BJ)": 2.94, "rev-vdW-DF2": 0.71, "RPBE": -0.21}], "agreement": {"margin": 0.03, "all methods but RPBE": {"on_each_member's_sign": {"agree": 4, "disagree": 0}, "on_each_pair's_order": {"agree": 5, "disagree": 0, "too_close_to_tell": 1}}, "all methods": {"on_each_member's_sign": {"agree": 2, "disagree": 1, "too_close_to_tell": 1}, "on_each_pair's_order": {"agree": 5, "disagree": 1}}, "HSE06-D3(BJ) against r²SCAN+rVV10": {"on_each_member's_sign": {"agree": 4, "disagree": 0}, "on_each_pair's_order": {"agree": 5, "disagree": 0, "too_close_to_tell": 1}, "mean_difference": 1.25, "mean_absolute_difference_as_percent_of_the_mean_size": 41.1, "mean_absolute_difference_in_changes_between_members_as_percent_of_their_mean_size": 10.2}, "rev-vdW-DF2 against r²SCAN+rVV10": {"on_each_member's_sign": {"agree": 4, "disagree": 0}, "on_each_pair's_order": {"agree": 6, "disagree": 0}, "mean_difference": -0.872, "mean_absolute_difference_as_percent_of_the_mean_size": 28.7, "mean_absolute_difference_in_changes_between_members_as_percent_of_their_mean_size": 7.0}, "RPBE against r²SCAN+rVV10": {"on_each_member's_sign": {"agree": 2, "disagree": 1, "too_close_to_tell": 1}, "on_each_pair's_order": {"agree": 5, "disagree": 1}, "mean_difference": -2.02, "mean_absolute_difference_as_percent_of_the_mean_size": 66.3, "mean_absolute_difference_in_changes_between_members_as_percent_of_their_mean_size": 17.1}}}, {"quantity": "the energy of the whole removal from the bulk crystal, in eV", "methods_and_checks": ["A model of a step in thermal atomic layer etching. Materials and reagents are varied systematically, so this pair needn't be a known or workable etch. Each value is the energy of its equation's right side less the left, so a large positive one is a very unfavourable step. What isn't in square brackets is a gas. Each gas is the one written molecule, though some would condense or form dimers, as those of Al and Ga do strongly. Plane-wave PAW DFT, with no zero-point terms. Learned potentials proposed the structures, r²SCAN+rVV10 converged them, and any other method is a single point on those. RPBE has no dispersion term, so can put a state that dispersion binds, as it does a large adsorbed molecule, far too high. This sort missed our check against the temperatures at which chlorosilanes and TiCl₄ begin to etch fluoride powders, which tests only an order. Over 17 cases, the energy of an atom's whole removal from one flat face in r²SCAN+rVV10 put 28 of 38 like pairs (74%) in the measured order, where the mark was 75% and chance gives 50%. Those cases rest on seven slabs, and no other ligand or sort of surface was tested. With two or more ligands on the atom, one search alone can miss a far lower form. "], "members": [{"member": "CH₃", "note": "[Fe's share of the crystal] + 2 CH₄ → Fe(CH₃)₂ + 2 HCl. Its own record lists a doubt.", "r²SCAN+rVV10": 6.42, "HSE06-D3(BJ)": 6.45, "rev-vdW-DF2": 5.96, "RPBE": 4.75}, {"member": "I", "note": "[Fe's share of the crystal] + 2 HI → FeI₂ + 2 HCl. Its own record lists a doubt.", "r²SCAN+rVV10": 1.96, "HSE06-D3(BJ)": 1.97, "rev-vdW-DF2": 1.69, "RPBE": 0.46}, {"member": "acac", "note": "[Fe's share of the crystal] + 2 Hacac → Fe(acac)₂ + 2 HCl. Its own record lists a doubt.", "r²SCAN+rVV10": 1.57, "HSE06-D3(BJ)": 1.94, "rev-vdW-DF2": 1.42, "RPBE": 0.59}, {"member": "hfac", "note": "[Fe's share of the crystal] + 2 Hhfac → Fe(hfac)₂ + 2 HCl. Its own record lists a doubt.", "r²SCAN+rVV10": 1.2, "HSE06-D3(BJ)": 1.65, "rev-vdW-DF2": 1.08, "RPBE": 0.28}], "agreement": {"margin": 0.03, "all methods but RPBE": {"on_each_member's_sign": {"agree": 4, "disagree": 0}, "on_each_pair's_order": {"agree": 5, "disagree": 0, "too_close_to_tell": 1}}, "all methods": {"on_each_member's_sign": {"agree": 4, "disagree": 0}, "on_each_pair's_order": {"agree": 5, "disagree": 1}}, "HSE06-D3(BJ) against r²SCAN+rVV10": {"on_each_member's_sign": {"agree": 4, "disagree": 0}, "on_each_pair's_order": {"agree": 5, "disagree": 0, "too_close_to_tell": 1}, "mean_difference": 0.215, "mean_absolute_difference_as_percent_of_the_mean_size": 7.7, "mean_absolute_difference_in_changes_between_members_as_percent_of_their_mean_size": 10.3}, "rev-vdW-DF2 against r²SCAN+rVV10": {"on_each_member's_sign": {"agree": 4, "disagree": 0}, "on_each_pair's_order": {"agree": 6, "disagree": 0}, "mean_difference": -0.25, "mean_absolute_difference_as_percent_of_the_mean_size": 9.0, "mean_absolute_difference_in_changes_between_members_as_percent_of_their_mean_size": 7.1}, "RPBE against r²SCAN+rVV10": {"on_each_member's_sign": {"agree": 4, "disagree": 0}, "on_each_pair's_order": {"agree": 5, "disagree": 1}, "mean_difference": -1.27, "mean_absolute_difference_as_percent_of_the_mean_size": 45.5, "mean_absolute_difference_in_changes_between_members_as_percent_of_their_mean_size": 17.3}}}]}